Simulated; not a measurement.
{"formula": "EuLu2O4", "space_group": "Pnma", "property": "band gap", "method": {"name": "HSE06, without phonons or spin–orbit coupling", "program": "our DFT code", "known_error": "In our tests on three rock-salt chalcogenides of divalent europium, HSE06's gap was 1 to 1.5 eV narrower than the measured one, and we have no test on its other compounds."}, "notes": ["With divalent europium this gap depends on the code: VASP's is usually about 0.3 eV narrower than our DFT code's.", "HSE06 with spin–orbit coupling isn't set up here for magnets.", "The remaining notes are on the crystal's structure and ground state.", "r²SCAN can make the volume of a compound of divalent Eu 5% too small.", "r²SCAN puts europium's filled 4f states too high, so the real gap may be much wider than r²SCAN's.", "r²SCAN can choose the wrong magnetic order, or give one to a crystal that really has none."], "caution": "The crystal's structure or ground state is in some doubt; see the notes after the results.", "structure": {"cell": {"a": 9.891, "b": 3.322, "c": 11.713}, "sites": [["Eu", "4c", 0.2468, 0.25, 0.151], ["Lu", "4c", 0.0749, 0.25, 0.3882], ["Lu", "4c", 0.0784, 0.25, 0.8908], ["O", "4c", 0.077, 0.25, 0.5768], ["O", "4c", 0.2899, 0.25, 0.8285], ["O", "4c", 0.3756, 0.25, 0.5209], ["O", "4c", 0.4824, 0.25, 0.2832]], "relaxed_in": "r²SCAN", "starting_structure": "a calculated one from the Materials Project"}, "values": {"band_gap_eV": 2.06, "gap_type": "direct", "valence_top_at": "Γ", "conduction_bottom_at": "Γ", "least_direct_gap_eV": 2.06, "band_gap_with_spin_orbit_eV": null}, "ground_state": {"method": "r²SCAN", "program": "our DFT code", "energy_above_hull_meV_per_atom": 0, "band_gap_eV": 0.33, "magnetic_order": "antiferromagnetic", "kind_of_order_is_decided_in_this_method": false}, "notes_on_the_results": {"notes": ["The remaining notes are on the crystal's structure and ground state.", "The magnetic order is undecided, since the lowest states are too close to rank with confidence.", "The gap depends on the order: in r²SCAN and on the same k-points, another state, with a net moment of 7.0 μB per formula unit, has a gap that is 0.11 eV narrower."]}, "run_times": {"this_property": ["Our DFT code, HSE06 single point with band energies (28 atoms, 24 k-points, bands at 5 k-points, spin-polarised): 2.0 min on 32 vCPUs (AMD EPYC)."]}}